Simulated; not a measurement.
{"title": "Selective deposition: binding and first reactions of MeSH [methanethiol] on amorphous Al₂O₃ with 7.2 OH per nm²", "notation": "A star marks what is bound to the surface.", "series": [{"series": "Selective deposition: MeSH [methanethiol] on each surface", "what_changes": "the surface"}, {"series": "Selective deposition: each inhibitor on amorphous Al₂O₃ with 7.2 OH per nm²", "what_changes": "the inhibitor"}], "method": {"slab": "The slab was cut from a glass that the learned potential PET-MAD-S 1.6 quenched from the melt, and that r²SCAN+rVV10 relaxed to zero stress. Its lower part is held, and carries three split water molecules. That potential placed the water, and annealed the slab, and r²SCAN+rVV10 then chose among several forms. For this record DFT relaxed all but the 52 held atoms of the slab's 111 (Al₃₆H₁₄O₆₁), in a periodic cell of 10.36 by 10.70 Å at 90° (1.11 nm²) that is 30 Å high.", "dft": "Plane-wave PAW DFT, with a cutoff of 540 eV (around which the plane waves fade out), the Γ point alone, Gaussian smearing of 0.01 eV and a dipole correction. Each gas is one molecule in a box, at the same cutoff. Structures were converged on r²SCAN+rVV10's own forces, to 0.03 eV/Å unless a doubt says otherwise, by our optimiser, in which a learned potential only chooses the next point. Each energy is then a single point with a search for lower electronic states, magnetic ones included. The values in HSE06-D3(BJ), optB88-vdW, rev-vdW-DF2 and ωB97M-V are such single points on r²SCAN+rVV10's structures, and not those methods' own minima or saddles.", "search_for_poses": "Poses of the whole molecule were proposed by the learned potential PET-MAD-S 1.6.0 and another learned potential, from 208 starts and by brief heating. DFT relaxed 6 of the lowest. The bound state is the lowest that stayed whole, of those and of the reactions' own starts, and a lower one may exist.", "search_for_reactions": "The sorts of reaction were chosen by rule, from the molecule's groups and the face's sites. Each was searched with the potential PET-MAD (PET-MAD-S 1.6, learned from r²SCAN without spin), with D3(BJ) added, from many docked starts at a few sites of each kind and from the lowest poses, by climbing from half-made bonds and by driving them. A second search with a learned potential proposed further paths. DFT followed the likeliest paths of the likeliest sorts, going by their tops and by how firmly their products are held. A product is its own path's, and a lower one may lie at another site. A saddle has a negative curvature in DFT, and was followed down on both sides. No barrier was searched for between the gas, the bound state and a path's own start. A lower path, or another reaction altogether, may exist.", "warnings": "The optimiser's points go through the program's interface for dynamics, which can warn of a trajectory's energy whenever the search jumps to an unrelated structure. A real change of electronic state at a given structure shows against its single point, and is then listed as a doubt.", "states": "All of these are r²SCAN+rVV10's, unless a key names another method. An atom's number is its place in the cell, and a bonded neighbour is any atom within about 1.3 times the sum of the covalent radii, which at a saddle can be a mere contact. Energies count from the surface before the step, with any arriving gas far away. An imaginary wavenumber is from DFT's curvature along a direction that the optimiser's model gave, so its size is a lower limit. A slab's gap and edges are those of the whole thin slab at its k-points, surface states and underside included, so they aren't the material's own. Where a molecule has no bound empty level, its LUMO is a state of its box. The dipole is the whole cell's, and is positive where its positive end is on top. Positions are those of the molecule and the atoms that hold it, with the vacuum along +z."}, "known_errors": ["This method's transition states missed our check against measurements: r²SCAN+rVV10 put 18 of 19, mostly of small molecules on silicon and metals, lower against the gas than experiments do, and was off by 0.38 eV on average (76% of their mean size, or 3.7 decades in a rate at 250 °C), and rev-vdW-DF2 by 0.30 eV (59%). A second check judged r²SCAN+rVV10's mean errors by pass marks that we fixed beforehand. Its measurements are mostly of small molecules, and its desorptions mostly of weakly bound ones, near 200 K. The 55 free-energy barriers to desorption from metals were 22% off, mostly too high, which passes, but is no better than guessing one value for all (rev-vdW-DF2 was 30% off, mostly too low, and misses). Without Au and Ag r²SCAN+rVV10's error is 32%, which would miss. The 31 on bare oxides and graphite were 18% off, which passes (rev-vdW-DF2 was 29% off, and misses). The 20 prefactors of desorption were 1.5 decades off, mostly too high, which only just passes, but is no better than guessing one value for all. The 16 free-energy barriers to a first reaction on metals were 26% off, mostly too low, which misses (rev-vdW-DF2 was 26% off, mostly too low, and misses). The 14 free-energy barriers to a layer's decomposition on metals were 51% off, mostly too high, which misses, and is no better than guessing one value for all (rev-vdW-DF2 was 50% off, and misses). The worst was four times too high, in a perfect layer that left its fragments no free site, and 3 more layers gave no value. The 10 chances that a precursor reacts at a collision were 4.2 decades off, too high in 8, which misses, and is no better than guessing one value for all (rev-vdW-DF2 was 4.0 decades off, too high in 8, and misses). About half of those references are our estimates from the dose that saturates a face, whereas the calculation is for its best site. The 12 chances that H₂ or CH₄ reacts at a collision with a metal were 1.6 decades off, too high in 12, which passes (rev-vdW-DF2 was 1.0 decades off, too high in 10, and passes). The 43 full layers' densities were 27% off, which misses. On metals the outcome was right for 42 of 43 molecules that react on heating, and 18 of 27 that leave whole, which misses. Another 5 of its slowest cases hadn't ended. No rate was checked for a precursor of Mo, Ru or Hf, on a native oxide, or for any precursor on a layer.", "In r²SCAN+rVV10, 39 bound states moved by 0.02 eV on average (1% of the binding), and by 0.2 eV at most. The tops of 34 fastest reactions moved by 0.11 eV (11% of the barrier): four were lower by 0.1 to 0.5 eV, and three were higher, the worst by 0.8 and 1.2 eV. Once a slower reaction's top fell by 0.5 eV, which made it the fastest. Both searches share their potentials and their rules for sites, so they can miss the same path.", "Outside the rates, energies are electronic ones, extrapolated to no smearing, with no zero-point, thermal or entropy terms and no spin–orbit coupling. They hold for this slab and coverage, and the slab's size wasn't varied for this case.", "The face is one ideal slab, without steps, defects or impurities other than any that its description names, and it carries one such molecule in each cell.", "These are calculated steps on ideal slabs, and no forecast of whether or where a film grows, even where the methods agree. A rule that we built on such steps called 22 of 50 published cases of selective deposition rightly (44%), where always saying “no selectivity” gets 25.", "The Al₂O₃ slab isn't in its lowest form. The values here count from the slab as it was prepared, unless they say otherwise."], "doubts": ["This is one patch of 1.1 nm² of one glass, whose sites differ from each other and from other patches'."], "binding": {"value": {"quantity": "adsorption energy, which is negative where it binds. With its sign turned it's the barrier to desorption, if none lies in the way of adsorption", "eV": {"r²SCAN+rVV10": -0.8, "HSE06-D3(BJ)": -0.83, "optB88-vdW": -0.83, "rev-vdW-DF2": -0.73, "ωB97M-V": -0.79}, "agreement": "The slab's 5 methods with dispersion agree on the sign, and span 0.10 eV, or 12% of r²SCAN+rVV10's value."}, "relaxed_poses_above_the_lowest_in_r²SCAN+rVV10_eV": "0.00, 0.01, 0.12, 0.15, 0.15, 0.15. These are the relaxations' own energies, before any search for a lower magnetic state.", "held_by": "1 bond between its S and the face's Al", "shortest_distances_Å": {"its S to the face's Al": 2.55}, "states": {"the surface alone": {"bonded_neighbours_Å": {"O81": "Al62 1.79, Al65 1.80, Al89 1.85", "Al89": "O90 1.82, O81 1.85, O71 1.85, O56 1.88, O78 1.93"}, "bader_charges_e": {"O81": -1.72, "Al89": 2.59}, "gap_eV": {"r²SCAN+rVV10": 4.59, "HSE06-D3(BJ)": 5.68}, "band_edges_from_the_vacuum_eV": {"r²SCAN+rVV10": {"highest_filled": -6.72, "lowest_empty": -2.14}, "HSE06-D3(BJ)": {"highest_filled": -7.6, "lowest_empty": -1.92}}, "dipole_e_Å": -0.24}, "the free molecule": {"bonded_neighbours_Å": {"S113": "H117 1.34, C112 1.81"}, "bader_charges_e": {"S113": 0.02}, "homo_lumo_gap_eV": {"r²SCAN+rVV10": 5.39, "HSE06-D3(BJ)": 5.77}}, "the bound molecule": {"bonded_neighbours_Å": {"O81": "Al62 1.77, Al65 1.78, Al89 1.88", "Al89": "O90 1.82, O81 1.88, O71 1.88, O78 1.95, O56 2.04, S113 2.55", "S113": "H117 1.34, C112 1.82, Al89 2.55"}, "bader_charges_e": {"O81": -1.72, "Al89": 2.58, "S113": -0.08, "sum over the atoms from the gas": 0.03}, "gap_eV": {"r²SCAN+rVV10": 4.61, "HSE06-D3(BJ)": 5.66}, "dipole_e_Å": 0.06}}, "vibrations": {"method": "r²SCAN+rVV10, harmonic, with imaginary wavenumbers written as negative", "moving_atoms": "CH4S", "zero_point_energy_less_the_reactants_eV": 0.06, "wavenumbers_per_cm": [3148, 3137, 3039, 2675, 1476, 1464, 1356, 1085, 997, 794, 691, 510, 219, 196, 141, 106, 62, 58]}, "positions_Å": "O56 8.60 5.93 13.54; Al62 6.03 3.33 13.76; Al65 5.14 6.13 14.31; O71 8.93 6.80 15.94; O78 6.48 7.15 14.85; O81 6.03 4.70 14.89; Al89 7.61 5.63 15.30; O90 8.66 4.14 15.39; C112 6.05 7.09 18.00; S113 6.81 5.47 17.72; H114 5.82 7.21 19.06; H115 6.69 7.89 17.64; H116 5.12 7.11 17.42; H117 8.01 5.73 18.28"}, "reactions": [{"sort": "condensation of its S–H with the face's O–H group", "equation": "OH* + MeSH → SMe* + H₂O", "reacting_bonds": {"where_the_path's_search_began": "at an Al atom bonded to five O, beside an OH bonded to one Al, with the molecule's hydrogen going straight to the OH", "bonds_to_form": ["H117–O106", "Al63–S113"], "bonds_to_break": ["S113–H117"], "bonds_free_to_break_or_stay": ["Al75–O106"]}, "outcome": "No saddle was found. The atoms were dragged into the product's bonding, and fell out of it when they were let go. So as far as it was followed, the step needs only the rise to the products apart. The rest of the way to the gas wasn't calculated. The path gave no sound product, so that was searched for apart, with the potential, and relaxed by DFT. DFT relaxed another start at this site to a minimum with the by-product still adsorbed, and that gives the products on the surface. No way to it was joined.", "doubts": ["Some of these results are doubtful; see the notes after them."], "values": [{"quantity": "energy of the products together on the surface, from the reactants apart. It lies near or above the products apart, and no barrier between the two is known", "eV": {"r²SCAN+rVV10": 0.17, "HSE06-D3(BJ)": 0.07, "optB88-vdW": 0.35, "rev-vdW-DF2": 0.41, "ωB97M-V": 0.22}, "agreement": "The slab's 5 methods with dispersion agree on the sign, and span 0.34 eV, or 200% of r²SCAN+rVV10's value."}, {"quantity": "reaction energy with the by-product in the gas, from the reactants apart", "eV": {"r²SCAN+rVV10": 0.18, "HSE06-D3(BJ)": 0.0, "optB88-vdW": 0.18, "rev-vdW-DF2": 0.2, "ωB97M-V": 0.14}, "agreement": "The slab's 5 methods with dispersion span 0.20 eV, or 111% of r²SCAN+rVV10's value."}], "states": [{"state": "the path's start", "is": "a minimum", "energy_eV": -0.55, "lengths_Å": {"H117–O106": 2.03, "Al63–S113": 4.54, "S113–H117": 1.36, "Al75–O106": 1.73}, "bonded_neighbours_Å": {"Al63": "O66 1.77, O48 1.81, O79 1.83, O77 1.86, O52 1.94", "Al75": "O106 1.73, O90 1.78, O77 1.85, O100 1.89, O79 2.14", "O106": "H107 0.96, Al75 1.73", "S113": "H117 1.36, C112 1.82", "H117": "S113 1.36"}, "bader_charges_e": {"Al63": 2.6, "Al75": 2.59, "O106": -1.42, "S113": -0.1, "H117": 0.09, "sum over the atoms from the gas": 0.01}, "gap_eV": {"r²SCAN+rVV10": 3.78, "HSE06-D3(BJ)": 4.56}, "dipole_e_Å": -0.17}, {"state": "the path's end", "is": "no minimum, but the point to which the atoms were dragged", "energy_eV": -0.19, "lengths_Å": {"H117–O106": 1.11, "Al63–S113": 2.77, "S113–H117": 1.77, "Al75–O106": 1.84}}, {"state": "the leaving gas", "is": "a molecule of H₂O", "lengths_Å": {"H117–O106": 0.96}, "bonded_neighbours_Å": {"O106": "H107 0.96, H117 0.96", "H117": "O106 0.96"}, "bader_charges_e": {"O106": -1.14, "H117": 0.57}, "homo_lumo_gap_eV": {"r²SCAN+rVV10": 7.22, "HSE06-D3(BJ)": 7.97}}, {"state": "the settled product", "bonded_neighbours_Å": {"Al63": "O79 1.79, O66 1.80, O48 1.82, O77 1.84, O52 1.98", "Al75": "O90 1.80, O77 1.88, O100 1.94, O79 1.97, S113 2.23", "S113": "C112 1.83, Al75 2.23"}, "bader_charges_e": {"Al63": 2.6, "Al75": 2.54, "S113": -0.82}, "gap_eV": {"r²SCAN+rVV10": 2.81, "HSE06-D3(BJ)": 3.55}, "dipole_e_Å": -0.43}, {"state": "the products together on the surface", "bonded_neighbours_Å": {"Al63": "O79 1.78, O66 1.80, O48 1.91, O77 1.91, O52 1.96, S113 2.72", "Al75": "O90 1.80, O77 1.82, O79 1.86, O100 1.94, O67 2.06, O106 2.08", "O106": "H117 0.96, H107 0.97, Al75 2.08", "S113": "C112 1.81, Al63 2.72", "H117": "O106 0.96"}, "bader_charges_e": {"Al63": 2.59, "Al75": 2.6, "O106": -1.23, "S113": -0.66, "H117": 0.6}, "gap_eV": {"r²SCAN+rVV10": 3.39, "HSE06-D3(BJ)": 4.09}, "dipole_e_Å": 0.09}], "positions_Å": {"the settled product": "O48 -0.64 1.31 12.20; O52 2.30 1.44 13.30; Al63 0.38 1.23 13.71; O66 0.96 -0.46 13.52; Al75 -1.12 2.51 15.77; O77 -0.96 0.84 14.93; O79 0.21 2.89 14.36; O90 -1.71 4.16 15.36; O100 -2.74 1.59 16.32; C112 0.68 4.19 17.78; S113 0.06 2.47 17.66; H114 0.03 4.88 17.25; H115 0.70 4.46 18.84; H116 1.69 4.25 17.38"}, "notes_on_the_results": {"doubts": ["The surface after the step isn't the equation's product, since Al63–S113 parted again as it relaxed."]}}, {"sort": "scission of its S–H bond", "equation": "MeSH → SMe* + H*, by S–H scission", "reacting_bonds": {"where_the_path's_search_began": "with the molecule's H brought to an O atom bonded to three Al, and its S to an Al atom bonded to five O, across the bond between those", "bonds_to_form": ["H117–O90", "S113–Al89"], "bonds_to_break": ["S113–H117"], "bonds_free_to_break_or_stay": ["O90–Al89"]}, "outcome": "One saddle was found on the path.", "values": [{"quantity": "barrier, from the bound molecule to the highest saddle", "eV": {"r²SCAN+rVV10": 0.79, "HSE06-D3(BJ)": 0.8, "optB88-vdW": 0.84, "rev-vdW-DF2": 0.76, "ωB97M-V": 0.96}, "agreement": "The slab's 5 methods with dispersion span 0.20 eV, or 25% of r²SCAN+rVV10's value."}, {"quantity": "energy of the highest saddle, from the reactants apart", "eV": {"r²SCAN+rVV10": -0.01, "HSE06-D3(BJ)": -0.03, "optB88-vdW": 0.01, "rev-vdW-DF2": 0.02, "ωB97M-V": 0.17}, "agreement": "The slab's 5 methods with dispersion lie on both sides of zero, and span 0.20 eV."}, {"quantity": "reaction energy with all the products on the surface, from the reactants apart", "eV": {"r²SCAN+rVV10": -0.39, "HSE06-D3(BJ)": -0.43, "optB88-vdW": -0.42, "rev-vdW-DF2": -0.37, "ωB97M-V": -0.39}, "agreement": "The slab's 5 methods with dispersion agree on the sign, and span 0.06 eV, or 15% of r²SCAN+rVV10's value."}], "states": [{"state": "the saddle", "is": "a saddle", "energy_eV": -0.01, "lengths_Å": {"H117–O90": 1.16, "S113–Al89": 2.39, "S113–H117": 1.72, "O90–Al89": 2.07}, "angles_deg": {"S113–H117–O90": 156, "Al89–O90–H117": 70, "H117–S113–Al89": 55, "O90–Al89–S113": 78}, "imaginary_wavenumber_per_cm": 369, "bonded_neighbours_Å": {"Al89": "O71 1.84, O81 1.87, O78 1.88, O56 2.06, O90 2.07, H117 2.00, S113 2.39", "O90": "H117 1.16, Al75 1.84, Al54 1.95, Al89 2.07", "S113": "H117 1.72, C112 1.82, Al89 2.39", "H117": "O90 1.16, S113 1.72, Al89 2.00"}, "bader_charges_e": {"Al89": 2.58, "O90": -1.58, "S113": -0.63, "H117": 0.48, "sum over the atoms from the gas": -0.13}, "gap_eV": {"r²SCAN+rVV10": 3.87, "HSE06-D3(BJ)": 4.62}, "dipole_e_Å": -0.34}, {"state": "the path's end", "is": "a minimum", "energy_eV": -0.39, "lengths_Å": {"H117–O90": 0.98, "S113–Al89": 2.23, "S113–H117": 3.36, "O90–Al89": 2.06}, "bonded_neighbours_Å": {"Al89": "O71 1.86, O81 1.86, O78 1.92, O90 2.06, S113 2.23", "O90": "H117 0.98, Al75 1.93, Al54 2.00, Al89 2.06", "S113": "C112 1.83, Al89 2.23", "H117": "O90 0.98"}, "bader_charges_e": {"Al89": 2.55, "O90": -1.52, "S113": -0.79, "H117": 0.62, "sum over the atoms from the gas": -0.18}, "gap_eV": {"r²SCAN+rVV10": 2.86, "HSE06-D3(BJ)": 3.61}, "dipole_e_Å": -0.46, "other_bonds_since_the_reactants": "O56–Al89 parted"}]}], "rates": {"about": "Rates are by transition-state theory, from each named method's energies on r²SCAN+rVV10's structures, with a value for each temperature. The spread is the range of the methods' logarithms. rev-vdW-DF2 and optB88-vdW are close kin, so their agreement shows little. Gases are ideal, with their translation, rigid rotation, symmetry number and spin. Calculated vibrations are r²SCAN+rVV10's harmonic ones, of the whole molecule and of the surface's light atoms that it engages. A small imaginary one counts as real, and any under 50 cm⁻¹ is raised to that. Estimated vibrations come from a rule of ours, which turns a gas's rigid motions into soft vibrations and is fitted to calculated ones, so their prefactors are only typical ones. On 919 calculated states, most of them outside that fit, it misses the free energy's thermal part by 12% on average (about 13-fold in a rate at 280 °C), and by far more with bulky ligands, so it's shifted to match a like calculated state where there is one. Every site is taken to cover 0.2 nm², to match the calculated one, to ignore its neighbours and to trap each molecule that strikes it while it's empty. Desorption follows from that by detailed balance. “At once” marks a constant over kT/h, about 10¹³ s⁻¹, where this theory fails and no spread is given. A reaction's rate is how fast an unreacted site is converted for good, if that were its only reaction. A product can fall back until its by-product leaves, or until a further step uses it up, which is assumed to take a second. Only the time that a site spends unreacted is counted, so a rate can exceed that step's. The rate includes the wait for a molecule, so it can't exceed the collisions, and methods that all reach that limit may still differ on the barrier. Tunnelling, other conformers and a weakly bound molecule's free gliding are left out, so the spread isn't the whole error. These are single steps on an ideal face, and not rates of growth.", "celsius": [150, 250, 350, 450], "gas_pressure_Pa": 10, "log10_collisions_with_a_site_per_second": [4.6, 4.5, 4.5, 4.5], "the_whole_molecule": {"vibrations": "calculated", "entropy_of_adsorption_J_per_mol_K_at_250_C_and_1_bar": -160, "desorption": {"log10_prefactor_per_second_at_250_C": 16.6, "arrhenius_activation_energy_eV_at_250_C": {"r²SCAN+rVV10": 0.68, "rev-vdW-DF2": 0.61, "optB88-vdW": 0.71, "HSE06-D3(BJ)": 0.71, "ωB97M-V": 0.67}, "log10_rate_constant_per_second": {"r²SCAN+rVV10": [8.5, 10.1, 11.1, 11.9], "rev-vdW-DF2": [9.3, 10.8, 11.7, 12.3], "optB88-vdW": [8.1, 9.8, 10.9, 11.6], "HSE06-D3(BJ)": [8.2, 9.8, 10.9, 11.7], "ωB97M-V": [8.6, 10.2, 11.2, 11.9], "spread": [1.2, 1.0, 0.8, 0.7]}}, "log10_share_of_sites_taken_if_it_did_not_react": {"r²SCAN+rVV10": [-4.0, -5.6, -6.6, -7.4], "rev-vdW-DF2": [-4.8, -6.2, -7.2, -7.9], "optB88-vdW": [-3.6, -5.2, -6.4, -7.2], "HSE06-D3(BJ)": [-3.6, -5.3, -6.4, -7.2], "ωB97M-V": [-4.0, -5.6, -6.7, -7.4], "spread": [1.2, 1.0, 0.8, 0.7]}}, "reactions": [{"equation": "OH* + MeSH → SMe* + H₂O", "note": "Its energy rises all the way to its products, with no transition state.", "vibrations": "calculated", "desorption_of_its_by_product": "at once", "log10_chance_that_a_colliding_molecule_reacts_before_it_leaves": {"r²SCAN+rVV10": [-8.4, -7.5, -6.8, -6.3], "optB88-vdW": [-10.7, -9.3, -8.3, -7.6], "HSE06-D3(BJ)": [-7.3, -6.6, -6.0, -5.6], "ωB97M-V": [-9.1, -8.0, -7.2]}, "log10_rate_per_site_per_second_if_it_were_the_only_reaction": {"r²SCAN+rVV10": [-3.9, -3.0, -2.3, -1.8], "optB88-vdW": [-6.1, -4.8, -3.8, -3.1], "HSE06-D3(BJ)": [-2.7, -2.0, -1.5, -1.1], "ωB97M-V": [-4.5, -2.8, -2.2]}}, {"equation": "MeSH → SMe* + H*, by S–H scission", "note": "By r²SCAN+rVV10 at 150 °C its product mostly falls back, so its rate rests on the assumed further step, and would be higher if that is quicker.", "vibrations": "calculated and estimated", "over_its_transition_state_from_the_bound_molecule": {"log10_prefactor_per_second_at_250_C": 13.7, "log10_rate_constant_per_second": {"r²SCAN+rVV10": [4.5, 6.2, 7.4, 8.3], "rev-vdW-DF2": [4.9, 6.5, 7.7, 8.5], "optB88-vdW": [3.9, 5.7, 7.0, 8.0], "HSE06-D3(BJ)": [4.3, 6.1, 7.3, 8.2], "ωB97M-V": [2.4, 4.6, 6.0, 7.1], "spread": [2.5, 1.9, 1.7, 1.4]}}, "log10_rate_per_site_per_second_if_it_were_the_only_reaction": {"r²SCAN+rVV10": [-9.4, -10.1], "rev-vdW-DF2": [-9.0, -9.6, -10.0, -10.3], "optB88-vdW": [-8.3, -9.1, -9.6, -9.9], "HSE06-D3(BJ)": [-8.3, -9.0, -9.5, -9.9], "ωB97M-V": [-9.4, -9.9, -10.2]}}]}, "run_times": ["placing of the adsorbate's starts, by geometry alone: 3 s on 4 vCPUs (Intel Xeon).", "relaxations with a learned potential, and not DFT, 2 runs (117 atoms): 2 to 27 s each on one shared H100.", "anneals by molecular dynamics, and relaxations with a learned potential, and not DFT, 2 runs (117 atoms): 24 to 36 s each on one shared H100.", "search for poses with the learned potential PET-MAD-S 1.6.0 and D3 (117 atoms): 1,245 s on 16 vCPUs (AMD EPYC).", "r²SCAN+rVV10 relaxation, with the learned potential PET-MAD choosing the steps, 12 runs (111 to 117 atoms): 35 to 446 s each on 16 vCPUs (AMD EPYC, Intel Xeon).", "r²SCAN+rVV10 single point, with a search for lower electronic states, 12 runs (111 to 117 atoms): 35 to 221 s each on 16 vCPUs (AMD EPYC, Intel Xeon).", "r²SCAN+rVV10 relaxation of a molecule in the DFT code, with the learned potential PET-MAD choosing the steps, 2 runs (3 to 6 atoms): 29 to 43 s each on 8 vCPUs (Intel Xeon).", "r²SCAN+rVV10 single point of a molecule in the DFT code, with a search for lower electronic states, 2 runs (3 to 6 atoms): 37 to 41 s each on 8 vCPUs (Intel Xeon).", "search for the step's paths with the learned potential PET-MAD and D3(BJ), 2 runs (117 atoms): 2,976 to 4,360 s each on 32 vCPUs (AMD EPYC, Intel Xeon).", "first guesses at the step's saddles with the learned potential PET-MAD and D3(BJ), 2 runs (117 atoms): 333 s each on 16 vCPUs (AMD EPYC, Intel Xeon).", "searches for saddles and their ends with a learned potential, and not DFT, 6 runs (117 atoms): 28 to 368 s each on one shared H100.", "turning groups about their bonds, with no energies, 2 runs: 2 s each on 4 vCPUs (AMD EPYC).", "checks of the proposed structures with the learned potential PET-MAD and D3(BJ), 2 runs (117 atoms): 226 to 361 s each on 8 vCPUs (AMD EPYC, Intel Xeon).", "r²SCAN+rVV10 search for saddles and their ends in the DFT code, with the learned potential PET-MAD choosing the steps, 2 runs (117 atoms): 586 to 5,951 s each on 32 vCPUs (Intel Xeon).", "search for the lowest product with the learned potential PET-MAD and D3(BJ) (117 atoms): 682 s on 16 vCPUs (Intel Xeon).", "rev-vdW-DF2 single point, with a search for lower electronic states, 3 runs (111 to 117 atoms): 30 to 75 s each on 16 vCPUs (AMD EPYC, Intel Xeon).", "optB88-vdW single point, with a search for lower electronic states, 3 runs (111 to 117 atoms): 39 to 51 s each on 16 vCPUs (AMD EPYC).", "HSE06-D3(BJ) single point, with a search for lower electronic states, 2 runs (114 to 117 atoms): 158 to 166 s each on 16 vCPUs (AMD EPYC).", "ωB97M-V single point, with a search for lower electronic states, 2 runs (114 to 117 atoms): 389 to 657 s each on 16 vCPUs (AMD EPYC, Intel Xeon).", "rev-vdW-DF2 single point of a molecule in the DFT code, with a search for lower electronic states, 2 runs (3 to 6 atoms): 13 to 21 s each on 8 vCPUs (AMD EPYC, Intel Xeon).", "optB88-vdW single point of a molecule in the DFT code, with a search for lower electronic states, 2 runs (3 to 6 atoms): 13 to 19 s each on 8 vCPUs (AMD EPYC, Intel Xeon).", "HSE06-D3(BJ) single point of a molecule in the DFT code, with a search for lower electronic states, 2 runs (3 to 6 atoms): 15 to 18 s each on 8 vCPUs (AMD EPYC, Intel Xeon).", "ωB97M-V single point of a molecule in the DFT code, with a search for lower electronic states, 2 runs (3 to 6 atoms): 38 to 60 s each on 8 vCPUs (AMD EPYC, Intel Xeon).", "HSE06-D3(BJ) single point, with a search for lower electronic states (111 atoms): 14 s on one H200.", "ωB97M-V single point, with a search for lower electronic states (111 atoms): 23 s on one H200.", "rev-vdW-DF2 single points on 2 structures in the DFT code, with a search for lower electronic states (117 atoms): 265 s on 16 vCPUs (Intel Xeon).", "optB88-vdW single points on 2 structures in the DFT code, with a search for lower electronic states (117 atoms): 66 s on 16 vCPUs (AMD EPYC).", "HSE06-D3(BJ) single points on 2 structures in the DFT code, with a search for lower electronic states (117 atoms): 324 s on 16 vCPUs (AMD EPYC).", "ωB97M-V single points on 2 structures in the DFT code, with a search for lower electronic states (117 atoms): 726 s on 16 vCPUs (AMD EPYC).", "rev-vdW-DF2 single points on 3 structures in the DFT code, with a search for lower electronic states (117 atoms): 90 s on 16 vCPUs (AMD EPYC).", "optB88-vdW single points on 3 structures in the DFT code, with a search for lower electronic states (117 atoms): 129 s on 16 vCPUs (AMD EPYC).", "HSE06-D3(BJ) single points on 3 structures in the DFT code, with a search for lower electronic states (117 atoms): 40 s on one H100.", "ωB97M-V single points on 3 structures in the DFT code, with a search for lower electronic states (117 atoms): 73 s on one H100.", "r²SCAN+rVV10 force constants by finite differences in the DFT code, 4 runs (111 to 117 atoms): 175 to 386 s each on 16 vCPUs (AMD EPYC).", "r²SCAN+rVV10 force constants by finite differences in the DFT code, 2 runs (3 to 6 atoms): 127 to 176 s each on 8 vCPUs (Intel Xeon).", "r²SCAN+rVV10 relaxation, with the learned potential PET-MAD choosing the steps (117 atoms): 231 s on 32 vCPUs (Intel Xeon).", "r²SCAN+rVV10 single point, with a search for lower electronic states (117 atoms): 28 s on 32 vCPUs (AMD EPYC).", "r²SCAN+rVV10 force constants by finite differences in the DFT code, 2 runs (117 atoms): 580 to 1,177 s each on 32 vCPUs (Intel Xeon).", "rev-vdW-DF2 single point, with a search for lower electronic states (117 atoms): 27 s on 32 vCPUs (AMD EPYC).", "optB88-vdW single point, with a search for lower electronic states (117 atoms): 24 s on 32 vCPUs (AMD EPYC).", "HSE06-D3(BJ) single point, with a search for lower electronic states (117 atoms): 255 s on 32 vCPUs (Intel Xeon).", "ωB97M-V single point, with a search for lower electronic states (117 atoms): 217 s on 32 vCPUs (AMD EPYC)."]}